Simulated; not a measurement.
{"material": "amorphous Nb₀.₉Hf₀.₁O₂.₄₅ on 4H-SiC", "family": "amorphous insulators on GaN and silicon carbide", "design": {"channel": "4H-SiC", "host": "Nb", "guest": "Hf", "share": 0.1, "nitrogen": 0}, "what": "one cell of amorphous Nb₀.₉Hf₀.₁O₂.₄₅", "formula": "Hf3Nb26O71", "method": "Quenched from the melt with the learned potential PET-MAD, which also gave the vibrations, and relaxed with its cell in r²SCAN (our DFT code). The gap with vibrations is from one snapshot, so its difference from the gap at rest is noisy. A gap is at Γ. It passes over one filled level for every 20 anions, and up to as many empty ones that are spread over fewer than ten atoms. The number of empty levels that are passed over is 0 in r²SCAN, 0 in HSE06, and in dielectric-dependent PBE0 0 at rest and 1 in the snapshot. So those four gaps may not all end on the same level. With no empty level passed over in each, and the same filled ones, the gaps would be 3.48, 4.50, 5.16 and 4.77 eV. Our DFT code is version 0.2.0, and VASP is version 6.6.1, in our patched build r10. PET-MAD gives forces in two ways, as the gradient of its energy and by a quicker direct prediction, which needn't agree with it. This cell was quenched with the gradient, and the glasses in the method's own check against measurements with the direct forces. The optical permittivity is from r²SCAN in VASP.", "check_against_measurements": {"summary": "Barriers for holes were compared with 18 photoemission values from three groups, mostly of simple oxides on GaN. A change of insulator within one group's values was 0.63 eV off, against 1.03 eV for predicting no change, but among the metal oxides alone it was hardly better than predicting no change. Barriers for electrons failed the same check (1.6 eV off, no better than no change), and oxynitrides, the interface's own dipole and the other properties are unchecked.", "properties": {"barrier for holes": {"bar": "missed, with an error in a change of 0.63 eV, where 0.5 was allowed and predicting no change gives 1.03", "least_change_taken_as_resolved": "0.65 eV"}}, "failed": {"barrier for electrons": "an error in a change of 1.63 eV, against a bar of 0.50 and 1.60 for predicting no change"}}, "known_limit": "Against 12 measured cases on GaN and SiC, ten of this method's conduction edges were within about 0.8 eV, as often high as low. MgO's was about 3 eV too low, and that of an oxide of Al and Ti 1.5 eV too high. So a change in the barrier for electrons between insulators was no better than predicting none.", "caveats": ["By our own rule, a cell is partly crystallised if its cations' strongest Bragg peak is over half a perfect crystal's. Glassy ones have 0.15 to 0.4 of it, and some lie between.", "The hybrid's gaps of these glasses can miss those of real films by about 2 eV either way. Silica's is 9.9 eV against a measured 8.9 (Afanas'ev and Stesmans, 2000), and MgO's barriers on GaN are 2.3 eV for holes and 0.1 for electrons, against a measured 1.2 and 2.8 (Supardan and colleagues, 2019)."], "quench_ps": 13.8, "partly_crystallised": false, "density_g_cm3": 4.265, "optical_permittivity_zz": 4.194, "gap_ev": {"r2scan": 3.48, "hse06": 4.497, "dielectric_dependent_pbe0": 5.156, "dielectric_dependent_pbe0_with_vibrations": 4.963}, "cations": {"Hf": {"anions_around": 6.0, "median_bond_angstrom": 2.108}, "Nb": {"anions_around": 5.308, "median_bond_angstrom": 1.944}}, "largest_force_left_ev_angstrom": 0.028, "structure_from_learned_potential": {"lattice_angstrom": [[11.774, 0.0, 0.0], [0.0, 11.774, 0.0], [0.0, 0.0, 11.774]], "sites_fractional": [["Hf", 0.3872, 0.8426, 0.5967], ["Nb", 0.6215, 0.2456, 0.336], ["Hf", 0.5832, 0.6297, 0.1042], ["Nb", 0.8286, 0.0714, 0.6845], ["Nb", 0.0937, 0.4737, 0.4926], ["O", 0.8644, 0.7412, 0.866], ["O", 0.4401, 0.8857, 0.2484], ["Nb", 0.8774, 0.046, 0.103], ["O", 0.8781, 0.6603, 0.117], ["O", 0.9072, 0.9208, 0.713], ["O", 0.7795, 0.6173, 0.4086], ["O", 0.5208, 0.5437, 0.8594], ["O", 0.4449, 0.4497, 0.638], ["Nb", 0.2363, 0.842, 0.8402], ["O", 0.2354, 0.1825, 0.9943], ["O", 0.2069, 0.8198, 0.287], ["O", 0.7104, 0.0926, 0.5853], ["O", 0.4454, 0.1675, 0.0885], ["O", 0.0917, 0.3359, 0.5798], ["O", 0.8078, 0.7348, 0.605], ["O", 0.6345, 0.7565, 0.7759], ["O", 0.6277, 0.8284, 0.4151], ["Nb", 0.4176, 0.4682, 0.2465], ["O", 0.5335, 0.272, 0.4885], ["Nb", 0.5414, 0.0012, 0.7686], ["O", 0.2799, 0.0786, 0.2437], ["Nb", 0.7834, 0.8014, 0.7472], ["Nb", 0.3926, 0.5769, 0.5405], ["O", 0.9685, 0.5584, 0.9578], ["O", 0.5413, 0.7388, 0.9881], ["O", 0.645, 0.1838, 0.1842], ["O", 0.1117, 0.9775, 0.7906], ["O", 0.8954, 0.1874, 0.1692], ["O", 0.9935, 0.1871, 0.3785], ["O", 0.102, 0.7682, 0.8903], ["Nb", 0.1374, 0.0794, 0.9142], ["Nb", 0.8341, 0.7982, 0.1998], ["O", 0.7888, 0.4664, 0.7824], ["O", 0.8077, 0.9781, 0.4275], ["O", 0.6262, 0.3156, 0.7178], ["Nb", 0.8606, 0.4842, 0.0553], ["O", 0.9244, 0.8575, 0.0631], ["O", 0.125, 0.2474, 0.1744], ["O", 0.0167, 0.7815, 0.5618], ["O", 0.5325, 0.6088, 0.2747], ["Nb", 0.9209, 0.6874, 0.484], ["Nb", 0.6503, 0.9785, 0.4712], ["Nb", 0.4932, 0.685, 0.8394], ["O", 0.9286, 0.4227, 0.1846], ["O", 0.4284, 0.6883, 0.6766], ["Nb", 0.3, 0.1971, 0.1392], ["O", 0.3935, 0.487, 0.409], ["O", 0.4528, 0.5214, 0.1017], ["Nb", 0.6342, 0.6705, 0.387], ["O", 0.7574, 0.0886, 0.0063], ["O", 0.4107, 0.9067, 0.7703], ["O", 0.007, 0.0643, 0.9966], ["O", 0.1221, 0.2018, 0.8031], ["O", 0.5483, 0.3764, 0.2746], ["Nb", 0.1572, 0.6736, 0.2575], ["Nb", 0.3204, 0.9346, 0.3154], ["O", 0.8398, 0.3523, 0.9726], ["O", 0.2464, 0.9582, 0.9517], ["O", 0.3277, 0.3382, 0.2081], ["O", 0.6912, 0.7293, 0.2117], ["O", 0.5507, 0.0404, 0.9227], ["Nb", 0.6062, 0.1565, 0.0307], ["O", 0.2745, 0.5775, 0.2436], ["Nb", 0.0041, 0.2899, 0.252], ["O", 0.327, 0.264, 0.6594], ["O", 0.9522, 0.077, 0.5837], ["O", 0.7075, 0.5249, 0.0643], ["O", 0.179, 0.0812, 0.6002], ["O", 0.5589, 0.6073, 0.5055], ["O", 0.771, 0.9463, 0.1815], ["O", 0.5487, 0.929, 0.5995], ["O", 0.9612, 0.543, 0.5495], ["O", 0.225, 0.8433, 0.6699], ["O", 0.0818, 0.9557, 0.4485], ["Nb", 0.7491, 0.3348, 0.8289], ["Nb", 0.4934, 0.2994, 0.6347], ["Hf", 0.0699, 0.9364, 0.6239], ["O", 0.2252, 0.5358, 0.5519], ["O", 0.975, 0.9946, 0.2415], ["O", 0.9097, 0.7817, 0.3393], ["O", 0.5814, 0.0795, 0.3798], ["O", 0.0973, 0.6891, 0.1137], ["O", 0.8376, 0.2045, 0.7706], ["O", 0.0643, 0.622, 0.3813], ["Nb", 0.9825, 0.7174, 0.9886], ["Nb", 0.1783, 0.2223, 0.656], ["O", 0.6253, 0.283, 0.9466], ["Nb", 0.9603, 0.0315, 0.3916], ["O", 0.3524, 0.9528, 0.4686], ["O", 0.4976, 0.1347, 0.7107], ["O", 0.3569, 0.7218, 0.4782], ["O", 0.0856, 0.3962, 0.3547], ["O", 0.33, 0.725, 0.8808], ["O", 0.7584, 0.2804, 0.3729], ["O", 0.7124, 0.9644, 0.7652]]}, "structure_after_r2scan": {"lattice_angstrom": [[11.419, 0.149, 0.191], [0.149, 11.666, -0.045], [0.191, -0.045, 11.95]], "sites_fractional": [["Hf", 0.405, 0.8482, 0.5931], ["Nb", 0.6353, 0.2649, 0.3291], ["Hf", 0.5754, 0.618, 0.1023], ["Nb", 0.8399, 0.0792, 0.6807], ["Nb", 0.0812, 0.4757, 0.5089], ["O", 0.8666, 0.7347, 0.8564], ["O", 0.4298, 0.8938, 0.2501], ["Nb", 0.8739, 0.0332, 0.1086], ["O", 0.8601, 0.6483, 0.0852], ["O", 0.9179, 0.922, 0.7083], ["O", 0.7776, 0.6571, 0.3983], ["O", 0.5415, 0.5429, 0.8414], ["O", 0.4551, 0.4569, 0.6337], ["Nb", 0.2406, 0.8458, 0.8302], ["O", 0.2115, 0.1791, 0.0169], ["O", 0.206, 0.8063, 0.2874], ["O", 0.728, 0.0974, 0.5763], ["O", 0.4289, 0.1577, 0.0975], ["O", 0.0959, 0.3363, 0.5917], ["O", 0.8076, 0.7395, 0.6093], ["O", 0.6274, 0.7931, 0.7823], ["O", 0.5996, 0.8379, 0.4142], ["Nb", 0.3959, 0.4735, 0.2485], ["O", 0.5662, 0.2824, 0.4917], ["Nb", 0.5473, 0.0035, 0.7733], ["O", 0.2626, 0.0752, 0.2592], ["Nb", 0.7908, 0.8117, 0.7459], ["Nb", 0.3843, 0.5808, 0.5413], ["O", 0.9885, 0.5439, 0.9483], ["O", 0.5383, 0.7262, 0.9861], ["O", 0.6348, 0.1947, 0.1833], ["O", 0.1183, 0.9824, 0.7848], ["O", 0.8849, 0.1734, 0.173], ["O", 0.9642, 0.1705, 0.3784], ["O", 0.1044, 0.7668, 0.8787], ["Nb", 0.1347, 0.0797, 0.9163], ["Nb", 0.836, 0.7802, 0.1878], ["O", 0.7909, 0.473, 0.856], ["O", 0.824, 0.9465, 0.433], ["O", 0.6483, 0.3347, 0.7192], ["Nb", 0.8554, 0.4675, 0.0294], ["O", 0.9145, 0.8491, 0.0576], ["O", 0.1069, 0.2526, 0.2026], ["O", 0.0076, 0.8075, 0.5298], ["O", 0.506, 0.6196, 0.2678], ["Nb", 0.9208, 0.6926, 0.4752], ["Nb", 0.663, 0.9815, 0.4685], ["Nb", 0.5031, 0.6855, 0.8331], ["O", 0.9252, 0.4208, 0.1647], ["O", 0.4428, 0.6918, 0.6693], ["Nb", 0.2772, 0.1941, 0.1584], ["O", 0.3764, 0.4923, 0.4108], ["O", 0.4417, 0.5097, 0.102], ["Nb", 0.6151, 0.6831, 0.3731], ["O", 0.7387, 0.0629, 0.0243], ["O", 0.4035, 0.9198, 0.7606], ["O", 0.9935, 0.0565, 0.9874], ["O", 0.1395, 0.2065, 0.8101], ["O", 0.543, 0.3871, 0.2838], ["Nb", 0.129, 0.6779, 0.2549], ["Nb", 0.308, 0.9322, 0.3305], ["O", 0.8412, 0.3131, 0.9848], ["O", 0.2457, 0.9576, 0.948], ["O", 0.3198, 0.332, 0.2261], ["O", 0.6828, 0.7187, 0.2048], ["O", 0.538, 0.0333, 0.9264], ["Nb", 0.5904, 0.1476, 0.0379], ["O", 0.2449, 0.5662, 0.2411], ["Nb", 0.9681, 0.2976, 0.2659], ["O", 0.3464, 0.267, 0.6564], ["O", 0.9691, 0.0773, 0.5808], ["O", 0.6989, 0.4993, 0.0707], ["O", 0.1979, 0.0847, 0.6058], ["O", 0.5599, 0.5989, 0.4866], ["O", 0.7761, 0.9319, 0.2043], ["O", 0.5654, 0.9385, 0.6033], ["O", 0.9497, 0.5557, 0.5669], ["O", 0.231, 0.8375, 0.6614], ["O", 0.1201, 0.9687, 0.4393], ["Nb", 0.7475, 0.3278, 0.8479], ["Nb", 0.5151, 0.3089, 0.6353], ["Hf", 0.0869, 0.9413, 0.616], ["O", 0.2175, 0.5407, 0.5675], ["O", 0.9932, 0.9857, 0.2344], ["O", 0.9505, 0.7529, 0.3], ["O", 0.6123, 0.0938, 0.3791], ["O", 0.0879, 0.6926, 0.1061], ["O", 0.849, 0.211, 0.771], ["O", 0.067, 0.6136, 0.4003], ["Nb", 0.9864, 0.7017, 0.9736], ["Nb", 0.1938, 0.2264, 0.663], ["O", 0.6161, 0.2689, 0.9437], ["Nb", 0.9763, 0.015, 0.3834], ["O", 0.3671, 0.9597, 0.4712], ["O", 0.5236, 0.1455, 0.7202], ["O", 0.3607, 0.7275, 0.4771], ["O", 0.0364, 0.3936, 0.38], ["O", 0.3349, 0.7237, 0.8699], ["O", 0.7813, 0.3138, 0.3355], ["O", 0.7238, 0.982, 0.7683]]}, "run_times": ["r²SCAN and HSE06 on the channel's crystal in our DFT code (8 atoms): 8 s on 16 vCPUs (Intel Xeon).", "melt and quench of the insulator on the channel with PET-MAD, 10 runs (273 atoms): 1,154 to 2,070 s each on 16 vCPUs (AMD EPYC).", "r²SCAN relaxation of the stack in our DFT code, 10 runs (369 atoms): 329 to 672 s each on 16 vCPUs (AMD EPYC, Intel Xeon).", "melt, quench and vibrations of the glass with PET-MAD, on its energy's gradient, 6 runs (100 atoms): 2,597 to 3,628 s each on 4 vCPUs (AMD EPYC, Intel Xeon).", "r²SCAN relaxation of the glass in our DFT code, 6 runs (100 atoms): 145 to 1,783 s each on 16 vCPUs (AMD EPYC, Intel Xeon).", "levels of the glass in our DFT code, once with HSE06 and twice with dielectric-dependent PBE0, 6 runs (100 atoms): 257 to 800 s each on 16 vCPUs (AMD EPYC, Intel Xeon)."]}